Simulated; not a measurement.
{"formula": "YMgSb2", "space_group": "P4/nmm", "property": "Bader charges", "method": {"name": "r²SCAN+rVV10, with Bader's analysis of the density", "program": "our DFT code", "known_error": "In our tests on over 100 crystals, our DFT code's and VASP's mean charges of an element differed by 0.01 e in the median, and by about 0.3 e at most, in perchlorates, where our DFT code's match a calculation with all the electrons."}, "notes": ["Sites are numbered by element in the order of the structure's list, and are given only where an element's atoms differ by 0.05 e or more.", "A Bader charge is not an oxidation state: in a salt it's usually smaller, and in an alloy it also counts how the atoms share the space.", "Our own script averages the atoms' charges, and gives any maximum of the density on a bond between two like atoms of a non-metal or metalloid to those atoms.", "Electrons between the atoms, as in an electride, count as an atom's unless the density has a maximum there.", "The values leave out spin–orbit coupling.", "The remaining notes are on the crystal's structure and ground state.", "r²SCAN+rVV10 can give a metal moments that are too large, or that the real one lacks, and can choose the wrong order."], "caution": "The crystal's structure or ground state is in some doubt; see the notes after the results.", "values": {"mean_charges_e": {"Y": 1.6, "Mg": 1.52, "Sb": -1.56}, "charges_of_unlike_sites_e": {"Sb1": -0.72, "Sb2": -2.4}, "mean_basin_volumes_Å3": {"Y": 17.7, "Mg": 7.1, "Sb": 38.7}}, "structure": {"origin_choice": 2, "cell": {"a": 4.342, "c": 10.851}, "sites": [["Y", "2c", 0.25, 0.25, 0.2846], ["Mg", "2a", 0.75, 0.25, 0], ["Sb", "2b", 0.75, 0.25, 0.5], ["Sb", "2c", 0.25, 0.25, 0.8201]], "relaxed_in": "r²SCAN+rVV10", "starting_structure": "a calculated one from the Alexandria database"}, "ground_state": {"method": "r²SCAN+rVV10", "program": "our DFT code", "energy_above_hull_meV_per_atom": 123, "magnetic_order": "ferromagnetic", "kind_of_order_is_decided_in_this_method": false}, "notes_on_the_results": {"notes": ["The remaining notes are on the crystal's structure and ground state.", "The magnetic order is undecided, since a rougher run with opposed spins, which are slight within the atomic spheres, ended near or below parallel spins and wasn't followed up."]}, "run_times": {"this_property": ["Our DFT code, r²SCAN+rVV10 single point with Bader charges (8 atoms, 432 k-points, spin-polarised): 24 s on 16 vCPUs (AMD EPYC)."]}}